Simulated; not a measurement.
{"formula": "FeCo4Ga3", "space_group": "P4/mmm", "property": "pair of antisites", "of": {"defect": "Fe and Ga on each other's sites", "charge": 0}, "method": {"name": "r²SCAN supercell, relaxed in a fixed cell", "program": "dft", "known_error": "It wasn't checked against measurement; in our tests larger cells changed it by up to 0.52 eV, and may change it by more where the two atoms aren't neighbours or leave their sites."}, "notes": ["Two nearby atoms of unlike elements, from among Co, Fe and Ga, were exchanged in an antiferromagnetic supercell of 128 atoms that repeats every 8.2 Å, and all atoms were relaxed in the fixed cell.", "An element's sites are numbered in the order in which the structure lists them.", "The remaining notes are on the crystal's structure and ground state.", "r²SCAN puts the magnetic metals Cr, Fe and Co too low in energy beside many of their compounds, so one that has been made can seem unstable, most of all where that element is among its competing phases.", "r²SCAN can give a metal moments that are too large, or that the real one lacks, and can choose the wrong order."], "values": {"energy_to_exchange_two_nearby_atoms_eV": 0.39}, "structure": {"cell": {"a": 2.886, "c": 11.176}, "sites": [["Fe", "1a", 0, 0, 0], ["Co", "2h", 0.5, 0.5, 0.1212], ["Co", "2h", 0.5, 0.5, 0.3747], ["Ga", "1b", 0, 0, 0.5], ["Ga", "2g", 0, 0, 0.2489]], "relaxed_in": "r²SCAN", "starting_structure": "a calculated one from the Alexandria database"}, "ground_state": {"method": "r²SCAN", "program": "dft", "energy_above_hull_meV_per_atom": 18, "magnetic_order": "antiferromagnetic"}, "notes_on_the_results": {"notes": ["The cheapest pair is Fe–Ga2 (2.78 Å), whose exchange takes 0.39 eV.", "The mean distance to the atoms that were nearest to each site goes from 2.45 to 2.47 Å with Ga on Fe's site (8 Co) and from 2.48 to 2.48 Å with Fe on Ga2's site (8 Co).", "The exchanged atoms' moments: Fe +3.1 μB, against +3.1 on its own site. Each is counted in a sphere whose size follows the atom's shortest bond, so part of a change can come from that.", "A learned potential (PET-OMat) gave DFT its first guesses, and found no other low minimum by pushing the atoms around this pair, leaving aside any in which it goes back. Also relaxed: Fe–Ga1 (5.59 Å), 0.07 eV higher; Fe–Ga1 (6.29 Å), 0.07 eV higher; Co1–Fe (2.45 Å), 0.58 eV higher. Part of that comparison is only on the relaxation's coarser k-points. Further pairs were relaxed only with that potential, which puts Co2–Fe (4.66 Å), Co1–Ga2 (2.49 Å), Co1–Ga1 (4.70 Å) and 2 more higher, though it can misrank them."]}, "run_times": {"this_property": ["Choice of a supercell: 1 s on 16 vCPUs (AMD EPYC).", "The learned potential PET-OMat, relaxations of a supercell with an antisite pair (128 atoms, 9 defect positions): 30 s on 16 vCPUs (AMD EPYC).", "r²SCAN relaxation in a fixed cell, 5 runs (128 atoms, 16 k-points, spin-polarised): from 4.8 min (5 steps) to 15 min (4 steps) on 16 vCPUs (Intel Xeon), summing to 42 min.", "r²SCAN single point, 8 runs (spin-polarised): from 30 s (16 atoms, 800 k-points) to 17 min (128 atoms, 100 k-points) on 16 vCPUs (Intel Xeon), summing to 76 min.", "r²SCAN single point (16 atoms, 128 k-points, spin-polarised): 15 s on 4 vCPUs (Intel Xeon).", "r²SCAN single point (128 atoms, 100 k-points, spin-polarised): 23 min on 32 vCPUs (Intel Xeon).", "Together these used 44 vCPU-hours.", "Its runs, timed or not, include those on the perfect crystal."]}}